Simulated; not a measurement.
{"formula": "SrAl4O7", "space_group": "C2/c", "property": "core-level binding energy in X-ray photoemission", "of": {"line": "O 1s"}, "method": {"name": "HSE06 without the valence electrons' spin–orbit coupling, with a core electron taken out of one atom in a supercell of 48 atoms, and the valence electrons relaxed (ΔSCF)", "program": "dft", "known_error": "In our tests without moments, this calculation in HSE06 missed 25 measured lines of B to Ti by 0.45 eV on average, mostly on the low side."}, "notes": ["The hole leaves the supercell charged. The DFT code adds 0.90 eV for its periodic images, with the electrons' permittivity of 2.6 to 2.7 that it gives in r²SCAN.", "Counted from the valence band's top, an energy tells as much of that top as of the atom's charge, and a spectrum that is counted from the Fermi level would lie higher.", "The sites of O are numbered as the structure lists them, and a value without a site is the mean over its atoms.", "The energies are the calculation's own, with no measured line to set their scale. In the supercell, the DFT code's search for a lower state of the electrons was off. Satellites, vibrations and surfaces are left out.", "The remaining notes are on the crystal's structure and ground state.", "The gap in r²SCAN is typically 20 to 30% too narrow, by our tests."], "structure": {"cell": {"a": 13.058, "b": 9.03, "c": 5.549, "beta": 106.17}, "sites": [["Sr", "4e", 0, 0.1894, 0.25], ["Al", "8f", 0.1214, 0.4402, 0.7654], ["Al", "8f", 0.1686, 0.0867, 0.7941], ["O", "4e", 0, 0.4749, 0.25], ["O", "8f", 0.119, 0.0377, 0.045], ["O", "8f", 0.1249, 0.259, 0.6704], ["O", "8f", 0.1903, 0.445, 0.097]], "relaxed_in": "r²SCAN", "starting_structure": "a measured one from the Crystallography Open Database"}, "values": {"binding_energy_from_the_valence_band_top_eV": 527.6, "binding_energy_from_the_valence_band_top_by_site_eV": {"O1": 527.21, "O2": 527.33, "O3": 527.24, "O4": 528.41}, "counted_from": "the valence band's top"}, "ground_state": {"method": "r²SCAN", "program": "dft", "energy_above_hull_meV_per_atom": 12, "magnetic_order": "none"}, "notes_on_the_results": {"notes": ["The same calculation in plain r²SCAN gives a mean of 529.12 eV. Part of that difference is the core's own, and alike in all of the element's crystals."]}, "run_times": {"this_property": ["HSE06 single point (24 atoms, 18 k-points): 38 s on 16 vCPUs (AMD EPYC).", "r²SCAN DFPT permittivity and Born charges with their ground state (24 atoms, 32 k-points, 64-point k-mesh for the field's response in a reduced basis): 56 s on 16 vCPUs (AMD EPYC).", "pydefect, image-charge correction: 2 s on 4 vCPUs (Intel Xeon).", "HSE06 ΔSCF core-level binding energy from a ground state and a spin-polarised core-hole run, 4 runs (48 atoms, 9 k-points): 7.4 to 22 min each on 16 vCPUs (Intel Xeon), summing to 50 min.", "r²SCAN single point (24 atoms, 18 k-points): 8 s on 4 vCPUs (AMD EPYC).", "r²SCAN ΔSCF core-level binding energy from a ground state and a spin-polarised core-hole run, 4 runs (48 atoms, 9 k-points): 46 to 70 s each on 16 vCPUs (Intel Xeon), summing to 3.8 min.", "Together these used 15 vCPU-hours."]}}